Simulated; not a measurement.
{"formula": "Na2TlLaCl6", "space_group": "R3", "property": "Bader charges", "method": {"name": "r²SCAN+rVV10, with Bader's analysis of the density", "program": "our DFT code", "known_error": "In our tests on over 100 crystals, our DFT code's and VASP's mean charges of an element differed by 0.01 e in the median, and by about 0.3 e at most, in perchlorates, where our DFT code's match a calculation with all the electrons."}, "notes": ["A Bader charge is not an oxidation state: in a salt it's usually smaller, and in an alloy it also counts how the atoms share the space.", "Our own script averages the atoms' charges, and gives any maximum of the density on a bond between two like atoms of a non-metal or metalloid to those atoms.", "The values leave out spin–orbit coupling.", "The remaining notes are on the crystal's structure and ground state.", "Without spin–orbit coupling, the gap in r²SCAN+rVV10 of a halide of Tl or Pb is typically about 10% too narrow.", "With spin–orbit coupling a gap in r²SCAN+rVV10 is usually too narrow, so it needn't be nearer the real one than the gap without."], "structure": {"cell": {"a": 7.224, "c": 18.984}, "sites": [["Na", "3a", 0, 0, 0], ["Na", "3a", 0, 0, 0.488], ["Tl", "3a", 0, 0, 0.2116], ["La", "3a", 0, 0, 0.6897], ["Cl", "9b", 0.0124, 0.3559, 0.753], ["Cl", "9b", 0.0183, 0.5967, 0.2563]], "relaxed_in": "r²SCAN+rVV10", "starting_structure": "a calculated one from the Alexandria database"}, "values": {"mean_charges_e": {"Na": 0.88, "Tl": 0.77, "La": 2.12, "Cl": -0.78}, "mean_basin_volumes_Å3": {"Na": 9.1, "Tl": 33.0, "La": 21.6, "Cl": 35.1}}, "ground_state": {"method": "r²SCAN+rVV10", "program": "our DFT code", "energy_above_hull_meV_per_atom": 71, "magnetic_order": "none"}, "run_times": {"this_property": ["Our DFT code, r²SCAN+rVV10 single point with Bader charges (10 atoms, 5×5×5 k-mesh): 59 s on 4 vCPUs (Intel Xeon)."]}}